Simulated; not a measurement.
{"material": "amorphous SiO₂/largely crystalline HfO₂ with an oxide layer of 75% Ba and 25% Eu", "family": "dipole layers between amorphous silica and largely crystalline hafnia", "design": {"dopant": "Eu", "codopant": "Ba", "share": 75}, "added_cations_1e14_per_cm2": {"Ba": 5.44, "Eu": 1.81}, "method": "Learned potentials made this structure. NEP89 quenched the two films, and PET-MAD relaxed them, and then, with every mass set to 25 u, melted the middle of the stack at 5000 K, held it at 3200 K for 4.5 ps, cooled it to 1400 K in 9 ps and then to 100 K, and relaxed it. r²SCAN in VASP at 420 eV (PAW, Γ point, dipole correction) then relaxed it for up to 12 steps, towards 0.12 eV/Å. Atoms tagged 0 stayed where the potentials put them, and those tagged 2 moved as one body. A threshold shift is the vacuum step of a blank, which is the same stack with a layer of HfO₂, less this stack's. The learned potential is poor for open 4f shells, so it melted Y in place of Eu, and only the DFT relaxation tells the two apart. There Eu is trivalent, with its 4f electrons held in the core, so their levels are left out of the gap. Our DFT code has no PAW file of Eu, Gd or Yb with 4f in the core, so VASP calculated these cells. The undoped ones are our DFT code's.", "check_against_measurements": "This method missed its check: for six elements, differences between mean shifts were 0.32 V off, where 0.25 was allowed and predicting no change gives 0.44. That supports a large change's direction, and not its size. The other quantities are unchecked. No measured shift was compared for Ba. No measured shift was compared for Eu.", "limits": "There is no silicon channel, gate metal or fixed charge, and the layer was put at the interface by hand. The potentials have no explicit long-range electrostatics. PET-MAD's energies favour large dipoles more than r²SCAN's do, so it probably exaggerates differences between layers. The slab's free faces can set its gap. The melt's height is fixed by an assumed volume for each oxide, which the added thickness mostly repeats.", "note": "This is one small glass. Its step scatters from glass to glass by 0.6 to 1.2 V, depending on the layer, so only the mean of many is a prediction. A state's shares are of its weight inside VASP's PAW spheres, and another division would give other shares.", "zero_of_the_shifts": "The blank only adds HfO₂ to HfO₂, which should shift nothing, yet its vacuum step lies 0.26 ± 0.05 V from that of the stack with no layer, for an unknown cause. So the zero of these shifts is unsure by about that much, and those from the blank were mostly more negative than the measured ones.", "threshold_shift_of_all_cells_V": {"mean": -1.198, "standard_error": 0.086, "cells": 127, "mean_from_the_stack_with_no_layer": -0.934}, "r2SCAN": {"vacuum_step_hafnia_less_silica_eV": -1.994, "slab_gap_eV": 3.245, "highest_filled_state_shares": {"Si": 0.01, "O": 0.96, "Hf": 0.0, "Eu": 0.0, "Ba": 0.03}, "lowest_empty_state_shares": {"Si": 0.0, "O": 0.14, "Hf": 0.86, "Eu": 0.0, "Ba": 0.0}, "threshold_shift_V": 0.486, "largest_force_left_eV_per_angstrom": 0.083, "dopants": {"Ba": {"effective_coordination_number": 5.47, "oxygen_bond_angstrom": 2.715, "share_of_its_oxygens_on_Si": 0.71, "share_of_its_oxygens_on_Hf": 0.39}, "Eu": {"effective_coordination_number": 5.15, "oxygen_bond_angstrom": 2.301, "share_of_its_oxygens_on_Si": 0.55, "share_of_its_oxygens_on_Hf": 0.55}}, "Si_O_Si_bridges": 40, "oxygens_on_one_Si": 16, "O_O_bonds": 0}, "structure_from_the_learned_potentials": {"cell_angstrom": [10.5, 10.5, 30.0], "elements": "Si O O O O O O Si O Si O O Si O Si Si O O O O O O O Si O Si Si Si O Si O O Si O Si O O O Si Si O O O O O O Si Si O O O O O O Si Si O O O O O Si Si O O O O Si O Si O Si O Hf Hf O Hf Hf Hf O O Hf Hf O O Hf Hf O Hf O O O O O O O Hf O Hf Hf O O O Hf O O O O O O Hf O O Hf O O O Hf O O O Hf O O O Hf O Hf O O O O O O O Hf Hf O Hf Hf O O O O Eu O Ba O O Eu Ba Ba O Ba Ba O O O Ba O O", "tags": "00010101010100010110011010101001110000010110100111100011001011001011111012222121222122121121212221111221221122111111122222211221112121211221211111111111111111111", "positions_angstrom": [[4.192, 7.309, 6.502], [10.113, 2.678, 7.178], [5.676, 0.878, 5.38], [4.053, 0.599, 11.089], [7.445, 2.252, 6.885], [4.937, 4.898, 13.05], [2.158, 2.069, 6.656], [5.678, 4.847, 14.568], [2.629, 6.923, 6.274], [8.809, 1.363, 12.601], [1.363, 6.406, 8.602], [3.613, 7.136, 12.482], [7.486, 5.762, 8.836], [6.693, 7.176, 8.723], [5.198, 10.013, 6.199], [8.015, 0.372, 9.91], [8.448, 8.192, 6.635], [7.798, 4.91, 10.209], [8.959, 5.509, 12.38], [10.499, 6.681, 6.234], [5.989, 3.708, 5.512], [4.933, 8.538, 14.802], [10.274, 3.801, 10.672], [3.377, 1.341, 7.452], [5.877, 10.014, 12.495], [1.363, 6.176, 6.974], [6.075, 0.39, 17.363], [5.959, 2.256, 6.262], [8.318, 7.651, 13.903], [1.162, 3.162, 7.338], [6.44, 9.789, 7.22], [6.445, 6.802, 12.338], [1.415, 3.907, 10.435], [8.703, 0.314, 11.355], [8.837, 1.728, 7.482], [5.156, 6.067, 6.142], [8.263, 9.516, 9.038], [6.666, 4.734, 7.882], [5.213, 7.354, 9.34], [1.152, 0.164, 12.839], [4.788, 8.552, 5.595], [1.495, 0.177, 11.169], [4.85, 6.161, 10.386], [4.737, 2.256, 7.362], [6.413, 0.523, 10.097], [1.644, 3.34, 8.893], [6.424, 5.077, 6.288], [5.38, 10.134, 10.995], [7.231, 10.212, 16.47], [4.71, 0.776, 16.65], [7.258, 5.195, 14.298], [8.926, 6.031, 8.152], [8.643, 1.626, 9.09], [3.774, 10.405, 6.868], [4.354, 7.384, 15.727], [7.764, 6.327, 13.214], [4.245, 7.67, 8.099], [7.83, 5.786, 5.787], [5.046, 8.74, 10.218], [1.404, 4.589, 6.651], [10.369, 1.242, 13.089], [8.86, 4.252, 11.29], [8.938, 6.659, 6.642], [8.978, 0.225, 6.87], [8.353, 2.888, 12.084], [2.813, 1.052, 8.949], [1.846, 5.246, 11.16], [2.625, 1.167, 10.538], [2.333, 2.652, 11.136], [4.876, 6.285, 12.088], [0.859, 9.141, 13.222], [8.029, 9.513, 7.428], [0.161, 5.696, 16.062], [9.549, 1.625, 24.194], [4.302, 9.458, 23.093], [0.803, 8.019, 24.617], [6.05, 1.623, 24.194], [0.698, 3.061, 18.912], [9.549, 6.874, 24.193], [0.764, 7.02, 20.851], [2.551, 8.341, 22.8], [7.799, 9.461, 23.096], [2.551, 6.871, 24.19], [4.23, 4.867, 20.884], [0.797, 5.578, 24.559], [0.8, 4.207, 23.091], [9.637, 5.806, 20.5], [7.795, 5.581, 24.566], [0.782, 8.502, 19.341], [10.18, 6.767, 18.595], [7.802, 2.773, 24.62], [9.572, 9.568, 19.007], [6.051, 3.093, 22.805], [1.036, 1.748, 20.369], [7.802, 8.022, 24.62], [4.3, 8.019, 24.619], [7.799, 4.211, 23.094], [9.478, 1.849, 18.829], [4.182, 8.551, 19.1], [6.055, 0.624, 20.479], [9.534, 4.44, 18.935], [2.551, 3.091, 22.799], [4.298, 2.77, 24.618], [1.564, 6.49, 17.214], [7.796, 0.332, 24.569], [9.538, 0.372, 22.609], [4.338, 9.652, 20.957], [1.13, 8.386, 17.298], [0.803, 2.769, 24.618], [2.546, 0.367, 22.608], [2.374, 5.634, 20.484], [7.965, 6.851, 20.37], [8.198, 3.693, 17.008], [2.659, 0.608, 20.56], [7.7, 1.771, 20.651], [5.559, 7.312, 19.701], [7.889, 4.385, 20.954], [0.801, 9.457, 23.092], [9.549, 8.346, 22.805], [6.046, 0.37, 22.608], [0.797, 0.328, 24.561], [4.3, 4.208, 23.092], [2.547, 5.617, 22.607], [7.726, 9.766, 20.879], [6.566, 1.649, 18.32], [6.051, 6.871, 24.193], [6.044, 5.62, 22.607], [6.184, 5.613, 20.486], [0.756, 9.786, 20.988], [6.237, 4.416, 18.926], [4.301, 0.328, 24.564], [5.854, 9.864, 18.718], [6.052, 8.344, 22.805], [2.505, 9.855, 19.005], [9.538, 5.621, 22.608], [7.818, 3.171, 19.085], [9.457, 0.507, 20.438], [9.55, 3.095, 22.805], [2.551, 1.622, 24.191], [8.976, 5.534, 17.15], [4.3, 5.577, 24.563], [2.639, 7.202, 19.192], [4.306, 1.661, 20.172], [0.817, 4.384, 20.918], [6.914, 9.306, 14.268], [7.715, 6.957, 17.215], [4.593, 1.948, 13.317], [1.441, 2.213, 17.372], [7.909, 0.905, 13.857], [7.669, 8.337, 18.832], [1.14, 6.618, 13.485], [2.482, 10.208, 16.045], [5.155, 5.981, 15.612], [2.066, 7.765, 10.334], [4.313, 3.256, 17.588], [2.005, 4.787, 18.56], [2.77, 6.859, 15.62], [5.353, 3.434, 15.198], [9.252, 1.577, 16.075], [4.336, 8.049, 17.214], [2.354, 0.808, 13.707]]}, "structure_after_r2SCAN": {"cell_angstrom": [10.5, 10.5, 30.0], "elements": "Si O O O O O O Si O Si O O Si O Si Si O O O O O O O Si O Si Si Si O Si O O Si O Si O O O Si Si O O O O O O Si Si O O O O O O Si Si O O O O O Si Si O O O O Si O Si O Si O Hf Hf O Hf Hf Hf O O Hf Hf O O Hf Hf O Hf O O O O O O O Hf O Hf Hf O O O Hf O O O O O O Hf O O Hf O O O Hf O O O Hf O O O Hf O Hf O O O O O O O Hf Hf O Hf Hf O O O O Eu O Ba O O Eu Ba Ba O Ba Ba O O O Ba O O", "tags": "00010101010100010110011010101001110000010110100111100011001011001011111012222121222122121121212221111221221122111111122222211221112121211221211111111111111111111", "positions_angstrom": [[4.192, 7.309, 6.502], [10.113, 2.678, 7.178], [5.676, 0.878, 5.38], [4.041, 0.61, 11.085], [7.445, 2.252, 6.885], [4.984, 4.956, 13.022], [2.158, 2.069, 6.656], [5.717, 4.901, 14.531], [2.629, 6.923, 6.274], [8.789, 1.394, 12.556], [1.363, 6.406, 8.602], [3.624, 7.196, 12.448], [7.486, 5.762, 8.836], [6.693, 7.176, 8.723], [5.198, 10.013, 6.199], [8.001, 0.376, 9.897], [8.448, 8.192, 6.635], [7.775, 4.909, 10.198], [8.967, 5.482, 12.33], [10.499, 6.681, 6.234], [5.989, 3.708, 5.512], [4.941, 8.52, 14.641], [10.263, 3.79, 10.63], [3.377, 1.341, 7.452], [5.908, 10.049, 12.432], [1.363, 6.176, 6.974], [6.03, 0.501, 17.156], [5.959, 2.256, 6.262], [8.486, 7.662, 13.761], [1.162, 3.162, 7.338], [6.44, 9.789, 7.22], [6.474, 6.868, 12.316], [1.408, 3.934, 10.423], [8.682, 0.3, 11.349], [8.837, 1.728, 7.482], [5.156, 6.067, 6.142], [8.263, 9.516, 9.038], [6.666, 4.734, 7.882], [5.213, 7.354, 9.34], [1.16, 0.304, 12.829], [4.788, 8.552, 5.595], [1.479, 0.215, 11.167], [4.86, 6.166, 10.387], [4.737, 2.256, 7.362], [6.398, 0.542, 10.042], [1.644, 3.34, 8.893], [6.424, 5.077, 6.288], [5.367, 10.16, 10.949], [7.241, 10.217, 16.425], [4.741, 0.867, 16.307], [7.293, 5.3, 14.29], [8.926, 6.031, 8.152], [8.643, 1.626, 9.09], [3.774, 10.405, 6.868], [4.333, 7.41, 15.601], [7.816, 6.357, 13.141], [4.245, 7.67, 8.099], [7.83, 5.786, 5.787], [5.041, 8.752, 10.196], [1.404, 4.589, 6.651], [10.355, 1.351, 13.031], [8.851, 4.236, 11.24], [8.938, 6.659, 6.642], [8.978, 0.225, 6.87], [8.3, 2.886, 12.014], [2.813, 1.052, 8.949], [1.796, 5.289, 11.151], [2.622, 1.203, 10.537], [2.33, 2.69, 11.122], [4.891, 6.338, 12.077], [0.894, 9.326, 13.387], [8.029, 9.513, 7.428], [0.136, 5.734, 15.858], [9.474, 1.777, 23.943], [4.226, 9.61, 22.842], [0.727, 8.171, 24.366], [5.975, 1.775, 23.944], [0.619, 3.192, 18.73], [9.474, 7.026, 23.942], [0.682, 7.155, 20.6], [2.476, 8.494, 22.55], [7.724, 9.613, 22.845], [2.475, 7.023, 23.939], [4.16, 4.997, 20.648], [0.721, 5.731, 24.309], [0.725, 4.36, 22.84], [9.559, 5.94, 20.252], [7.72, 5.733, 24.315], [0.713, 8.628, 19.096], [10.139, 6.85, 18.344], [7.726, 2.925, 24.369], [9.515, 9.694, 18.78], [5.975, 3.246, 22.554], [1.027, 1.909, 20.164], [7.726, 8.174, 24.37], [4.224, 8.172, 24.368], [7.723, 4.363, 22.843], [9.424, 1.97, 18.67], [4.103, 8.667, 18.912], [5.978, 0.764, 20.254], [9.452, 4.559, 18.714], [2.475, 3.243, 22.548], [4.223, 2.922, 24.368], [1.484, 6.566, 17.043], [7.72, 0.484, 24.318], [9.463, 0.524, 22.358], [4.249, 9.784, 20.738], [1.066, 8.469, 17.078], [0.727, 2.922, 24.367], [2.47, 0.519, 22.357], [2.304, 5.765, 20.254], [7.893, 6.955, 20.06], [8.202, 3.729, 16.803], [2.586, 0.721, 20.32], [7.608, 1.902, 20.418], [5.476, 7.44, 19.505], [7.814, 4.518, 20.723], [0.725, 9.61, 22.841], [9.473, 8.498, 22.554], [5.97, 0.523, 22.358], [0.721, 0.481, 24.31], [4.225, 4.361, 22.841], [2.471, 5.769, 22.356], [7.651, 9.91, 20.646], [6.496, 1.772, 18.097], [5.975, 7.023, 23.942], [5.969, 5.772, 22.356], [6.124, 5.738, 20.238], [0.684, 9.927, 20.747], [6.188, 4.549, 18.677], [4.225, 0.48, 24.313], [5.705, 10.023, 18.515], [5.976, 8.496, 22.554], [2.431, 9.96, 18.779], [9.462, 5.773, 22.357], [7.748, 3.288, 18.846], [9.356, 0.608, 20.217], [9.474, 3.247, 22.554], [2.475, 1.774, 23.941], [8.933, 5.584, 16.89], [4.224, 5.73, 24.312], [2.57, 7.317, 18.973], [4.231, 1.778, 19.942], [0.736, 4.532, 20.692], [6.983, 9.28, 14.186], [7.676, 7.01, 16.887], [4.732, 1.926, 13.332], [1.36, 2.347, 17.201], [7.905, 0.946, 13.827], [7.573, 8.474, 18.464], [1.055, 6.703, 13.391], [2.518, 10.138, 15.764], [5.112, 5.991, 15.578], [2.13, 7.819, 10.269], [4.212, 3.342, 17.404], [1.929, 4.903, 18.365], [2.745, 6.917, 15.498], [5.447, 3.475, 15.149], [9.349, 1.581, 15.966], [4.325, 8.156, 17.048], [2.377, 1.012, 13.618]]}, "run_times": ["melt and quench of 2 cells with the learned potential PET-MAD, 64 runs (161 atoms): 1,944 to 5,264 s each on 4 vCPUs (AMD EPYC, Intel Xeon).", "r²SCAN relaxation in VASP, 128 runs (161 atoms): 1,142 to 6,429 s each on 16 vCPUs (AMD EPYC, Intel Xeon).", "HSE06 single point in VASP, 4 runs (161 atoms): 1,401 to 2,580 s each on 16 vCPUs (AMD EPYC)."]}